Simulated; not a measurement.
{"formula": "La5AlSi2", "space_group": "I4/mcm", "property": "a calculation that gave no result", "of": {"calculation": "magnetocrystalline anisotropy", "settings": {"functional": "r2SCAN", "self-consistent": false}}, "method": {"name": "magnetocrystalline anisotropy, for the crystal as relaxed in r²SCAN", "program": "dft"}, "caution": "The crystal's structure or ground state is in some doubt; see the notes after the results.", "structure": {"cell": {"a": 8.096, "c": 14.396}, "sites": [["La", "4c", 0, 0, 0], ["La", "16l", 0.1799, 0.6799, 0.1435], ["Al", "4a", 0, 0, 0.25], ["Si", "8h", 0.3893, 0.8893, 0]], "relaxed_in": "r²SCAN", "starting_structure": "a calculated one from the Alexandria database"}, "ground_state": {"method": "r²SCAN", "program": "dft", "energy_above_hull_meV_per_atom": 8, "magnetic_order": "ferromagnetic"}, "notes_on_the_results": {"notes": ["The anisotropy is not settled, since the spins' response to spin–orbit coupling could not be solved.", "The remaining notes are on the crystal's structure and ground state.", "DFT often gives a metal weak moments that the real one lacks, so this one's may not be real."]}, "run_times": {"this_calculation": ["r²SCAN single point with force-theorem magnetic anisotropy, stopped by an error, 2 runs (16 atoms, 5×5×5 k-mesh, spin-polarised): 45 s to 3.1 min each on 16 vCPUs (AMD EPYC)."]}}